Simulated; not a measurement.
{"formula": "C5H6N2NiO6", "space_group": "P-1", "property": "orbital make-up of the electronic states", "method": {"name": "r²SCAN+U+rVV10 (U = 2.4 eV on Ni), with Löwdin's projections of the states", "program": "our DFT code", "known_error": "In our tests on eleven compounds of Cr to Ni, VASP's U, which acts on other orbitals than our DFT code's, gave the d states 1 to 9 points more of the valence edge, in one made the lowest empty state another band's, and moved the d states' centre up by up to 0.4 eV and the anion's p down by up to 0.6 in the five where those were compared, while another choice of orbitals often changes a share by 10 to 60% of itself."}, "notes": ["Our DFT code projects the states on free atoms' orbitals, made orthogonal by Löwdin's method, and our own script averages over energy, so counts and shares are approximate.", "A shell's centre is the mean energy of the middle 80% of its filled states, over all its element's atoms, and its marks are the means around their 10% and 90% points. Its count includes its share of the bonds, so a formally empty shell has one too.", "Energies are from the valence-band top, and states are counted down to −12 eV. A shell may have gaps between its marks, so its centre is a mean and needn't be a level. Weight in a distant band can pull a mark far out, and the centre too.", "The U lowers the filled states of the shell that it acts on and raises the empty ones, so these figures depend on its size.", "The shares of the highest filled and the lowest empty state are means over any states that are degenerate with them. Those within 0.3 eV can differ, since a flatter band nearby can outweigh that state.", "The rest of the states lies in shells that aren't named, such as most elements' outer s, or in no orbital, as between the atoms. Most metals' empty p shells aren't projected on, so their neighbours' counts and shares take in part of that weight.", "The remaining notes are on the crystal's structure and ground state.", "In our tests on oxides of divalent Mn or Ni, the gap in r²SCAN with a U was mostly too narrow, by up to 1.8 eV.", "r²SCAN+U+rVV10 can choose the wrong magnetic order, or give one to a crystal that really has none."], "caution": "Some of these results are doubtful; see the notes after them.", "structure": {"cell": {"a": 6.808, "b": 7.286, "c": 8.485, "alpha": 106.83, "beta": 90.27, "gamma": 112.69}, "sites": [["Ni", "2i", 0.2086, 0.2174, 0.059], ["C", "2i", 0.1323, 0.2241, 0.7214], ["C", "2i", 0.2235, 0.2352, 0.5649], ["C", "2i", 0.419, 0.2461, 0.3596], ["C", "2i", 0.4199, 0.2366, 0.5214], ["C", "2i", 0.4199, 0.7384, 0.7575], ["O", "2i", 0.0451, 0.7605, 0.2606], ["O", "2i", 0.1202, 0.8892, 0.9967], ["O", "2i", 0.2433, 0.1936, 0.8222], ["O", "2i", 0.2584, 0.524, 0.1096], ["O", "2i", 0.2414, 0.7365, 0.7187], ["O", "2i", 0.476, 0.7273, 0.8969], ["N", "2i", 0.1175, 0.2421, 0.4325], ["N", "2i", 0.2328, 0.2471, 0.3073], ["H", "2i", 0.0316, 0.7568, 0.5809], ["H", "2i", 0.1258, 0.836, 0.0915], ["H", "2i", 0.1766, 0.8218, 0.8968], ["H", "2i", 0.1627, 0.5852, 0.1651], ["H", "2i", 0.3299, 0.6014, 0.0345], ["H", "2i", 0.4558, 0.7653, 0.401]], "relaxed_in": "r²SCAN+U+rVV10 (U = 2.4 eV on Ni)", "starting_structure": "a measured one from the Crystallography Open Database"}, "values": {"filled_shells": {"Ni 3d": {"electrons_per_atom": 8.2, "centre_eV": -2.4, "lower_mark_eV": -5.4, "upper_mark_eV": -0.8}, "C 2p": {"electrons_per_atom": 2.4, "centre_eV": -5.47, "lower_mark_eV": -10.8, "upper_mark_eV": -1.1}, "O 2p": {"electrons_per_atom": 4.9, "centre_eV": -3.77, "lower_mark_eV": -7.9, "upper_mark_eV": -1.0}, "N 2p": {"electrons_per_atom": 3.4, "centre_eV": -5.5, "lower_mark_eV": -10.3, "upper_mark_eV": -1.1}, "H 1s": {"electrons_per_atom": 0.4, "centre_eV": -7.47, "lower_mark_eV": -10.2, "upper_mark_eV": -4.4}}, "shares_within_0.3_eV_of_the_valence_band_top_percent": {"O 2p": 56, "Ni 3d": 25, "N 2p": 9, "C 2p": 5, "the rest": 5}, "shares_within_0.3_eV_of_the_conduction_band_bottom_percent": {"N 2p": 42, "C 2p": 34, "O 2p": 18, "Ni 3d": 1, "H 1s": 1, "the rest": 4}, "shares_of_the_highest_filled_state_percent": {"O 2p": 54, "Ni 3d": 24, "N 2p": 11, "C 2p": 6, "the rest": 5}, "shares_of_the_lowest_empty_state_percent": {"N 2p": 42, "C 2p": 33, "O 2p": 18, "H 1s": 2, "the rest": 5}, "other_spins_edge_below_the_valence_band_top_eV": 0.38, "other_spins_edge_above_the_conduction_band_bottom_eV": 0.03, "top_and_bottom_have_opposite_spins": false}, "ground_state": {"method": "r²SCAN+U+rVV10", "program": "our DFT code", "energy_above_hull_meV_per_atom": 140, "magnetic_order": "ferromagnetic", "kind_of_order_is_decided_in_this_method": false}, "notes_on_the_results": {"notes": ["What a shell has below the lowest energy that is counted, as in the 2s bands of N, O and F, is left out, so its count can be short. That limit may run through a band here, so the marks and centres of C 2p, N 2p and H 1s may depend on it.", "The remaining notes are on the crystal's structure and ground state.", "The magnetic order is undecided, since the lowest states are too close to rank with confidence.", "The gap depends on the order: in r²SCAN+U+rVV10 and on the same k-points, another state, with opposed spins and no net moment, has a gap that is 0.21 eV wider."]}, "run_times": {"this_property": ["Our DFT code, r²SCAN+U+rVV10 single point with density of states (40 atoms, 48 k-points, 567-point k-mesh for the density of states, spin-polarised): 3.1 min on 16 vCPUs (AMD EPYC)."]}}